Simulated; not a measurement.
{"formula": "GeO2", "space_group": "Pna2_1", "property": "band gap", "method": {"name": "HSE06, without phonons or spin–orbit coupling, but for the values that name the coupling", "program": "dft"}, "notes": ["Coordinates of k are in the reciprocal axes of the conventional cell."], "structure": {"cell": {"a": 5.147, "b": 7.116, "c": 5.051}, "sites": [["Ge", "4a", 0.0668, 0.1247, 0], ["O", "4a", 0.0287, 0.08, 0.3379], ["O", "4a", 0.1111, 0.674, 0.4196]], "relaxed_in": "r²SCAN", "starting_structure": "a calculated one from the Alexandria database"}, "values": {"band_gap_eV": 5.66, "gap_type": "indirect", "valence_top_at": "zone-boundary point k = (0, 0.5, 0.5)", "conduction_bottom_at": "Γ", "least_direct_gap_eV": 5.78, "least_direct_gap_at": "Γ", "band_gap_with_spin_orbit_eV": 5.66}, "measured": ["Measured on GeO2 (rutile, P42/mnm): band gap 4.68 eV.", "Measured on GeO2 (rutile, P42/mnm): band gap 4.68 eV (10 K, optical absorption).", "Measured on GeO2 (rutile, P42/mnm): band gap 4.6 eV (single crystal, spectroscopic ellipsometry).", "Measured on GeO2 (amorphous): optical gap 5.63 eV."], "ground_state": {"method": "r²SCAN", "program": "dft", "energy_above_hull_meV_per_atom": 73, "band_gap_eV": 4.41, "magnetic_order": "none"}, "notes_on_the_results": {"notes": ["Spin–orbit coupling doesn't change the gap in r²SCAN on this structure, and so is taken not to change HSE06's.", "The remaining notes are on the crystal's structure and ground state.", "The crystal lies 73 meV per atom above another structure of this formula, one from the Materials Project in space group P4_2/mnm."], "on_the_method": {"known_error": "In our tests on crystals other than halides to which it gave 4 to 6 eV, HSE06 missed 14 measured band gaps by 0.4 eV on average, nearly always too narrow, and 28 edges of absorption by as much, either way."}}, "run_times": {"this_property": ["HSE06 single point with band energies (12 atoms, 36 k-points, bands at 7 k-points): 25 s on 16 vCPUs (AMD EPYC).", "r²SCAN+SOC single point with band energies (12 atoms, 72 k-points, with a search for the band edges over many further k-points): 36 s on 16 vCPUs (AMD EPYC).", "Together these used 16 vCPU-minutes.", "Of these, the runs added for a study of the band edges with spin–orbit coupling (methods run: r²SCAN+SOC) used 9.6 vCPU-minutes.", "A calculation may also rest on runs that weren't added for it."]}}